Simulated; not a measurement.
{"step": "RuCp(CO)2* → Ru(CO)2* + (Cp)*", "abbreviations": {"Cp": "cyclopentadienyl, C5H5"}, "face": "Ru(10-15)", "about": "Part of a network of reactions for the thermal atomic layer deposition of Ru on itself. The slab was cut from the crystal at rev-vdW-DF2's lattice (a = 2.711, c = 4.276 Å), and is 7.2 Å thick, with its lowest 50% of atoms held. It has narrow (0001) terraces, between steps of both close-packed sorts. In rev-vdW-DF2's tests of this slab with Cl, CO and an adatom, a finer k-mesh than the energies' moved an energy of adsorption by up to 0.01 eV (0.6%), a wider cell (where the site was the same) by 0.01 eV (0.6%), and more held layers by 0.13 eV (7.0%), where the percentages are of those energies' mean size.", "method": "Plane-wave PAW DFT in our DFT code. rev-vdW-DF2 made the structures and vibrations, from starts that learned potentials proposed, and r²SCAN+rVV10, optB88-vdW and RPBE are single points on those structures. optB88-vdW is close kin to rev-vdW-DF2, so their agreement shows little, and RPBE has no dispersion, so it binds large fragments too weakly. A star marks what is adsorbed. Each fragment is alone in its cell on a clean face, where a film that grows is crowded and rough. Energies are electronic, with no zero-point energy unless they say so. The slab is Ru100, with its lowest 50 atoms held, in a cell of 1.69 nm² by 25 Å, with a dipole correction. Its k-mesh is 2×2 shifted for structures and 2×2 shifted for energies, which are extrapolated from a Gaussian smearing of 0.2 eV. Each energy had a search for lower electronic states. rev-vdW-DF2's also tested for a magnet, and the other methods have spin only where it found one. Wavenumbers are with the slab held still, so by the reduced mass the stretch of a bond to one of its atoms is too low, by up to about half where that atom is much the lighter. Reactants and products are each at their lowest found, and apart, from runs that aren't among those timed here. Atoms count as bonded within 1.22 times the sum of their covalent radii plus 0.1 Å, and hollows of different stacking aren't told apart.", "search": "The learned potential PET-MAD began 32 scans, and refined the lowest, which it also tried at 24 other places. Another learned potential climbed from 32 copies of the lowest tops. DFT tried 4 of the lowest paths, and a lower one may exist. Moves between sites and conformers are taken to be faster than the step. One calculator jumped between all these structures, which is the likely cause of any warning on its trajectory's energy.", "known_errors": ["Against 15 barriers of small molecules on Ru, Rh, Ir and NiAl, derived from measurements (three are those of functionals that match molecular beams, one of them RPBE), the mean absolute error was 0.41 eV (46% of the mean size) in rev-vdW-DF2, 0.50 (55%) in r²SCAN+rVV10, 0.35 (39%) in optB88-vdW and 0.16 (18%) in RPBE. On average rev-vdW-DF2 put the 7 from the gas 0.56 eV (77%) too low, the 5 splittings on the surface 0.29 eV (31%) too low and the 3 recombinations 0.28 eV (22%) too high. In rev-vdW-DF2, 29 differences between them of over 0.2 eV (0.87 on average) were 58% off, and 86% had the right sign. So rev-vdW-DF2 missed our pass mark (0.2 eV and 25%, with differences under 50% off and 85% right in sign). RPBE met it. Trends between faces are barely tested. No measured case had a halogen, a precursor or a large ligand, or was on Mo or a silicide.", "In all 26 whole reactions that were checked against tabulated enthalpies (of metal halides, carbonyls and RuO₄), all four methods put the way from the gaseous precursor to the film too far uphill, by a mean 1.6 to 1.9 eV a molecule (47% to 57% of the mean size). Their spread doesn't show this error, and how it's shared among the steps is unknown.", "A random 162 steps were searched again on PET-MAD alone, about three times as hard and from another seed. In rev-vdW-DF2 its top was over 0.1 eV lower (about 14% of a typical barrier) in 24, and that much higher in 11. Only 10 of the lower ones were converged saddles that lead to the products, and those were at most 0.5 eV lower.", "As a test of the program alone, VASP made r²SCAN+rVV10 single points on the same structures for 1099 steps of smaller fragments without spin. Its barriers differed from our DFT code's by a mean 0.004 eV (0.6% of their mean size), and by at most 0.03."], "outcome": "The top is a saddle that was converged on DFT's forces, with a negative curvature along its mode. DFT relaxations from its two sides gave the structures before and after it. Those could stop at 0.05 eV/Å, so either may be a shelf and no true minimum.", "top_above_the_reactants_eV": {"rev-vdW-DF2": 0.35, "r²SCAN+rVV10": 0.38, "optB88-vdW": 0.28, "RPBE": 0.4, "range": "0.12 eV, 34% of their mean size (0.10 eV without RPBE)"}, "reaction_energy_eV": {"rev-vdW-DF2": -0.28, "r²SCAN+rVV10": -0.32, "optB88-vdW": -0.24, "RPBE": -0.33, "range": "0.09 eV, 31% of their mean size (0.08 eV without RPBE)", "signs": "agree"}, "rates": {"about": "By transition-state theory, at kT/h over the highest in free energy of the top and the two sides, with no tunnelling, diffusion or count of equivalent paths. Where two fragments meet, a constant is per site, and is to be multiplied by both coverages. The adsorbate's atoms vibrate harmonically on a rigid slab, with imaginary modes and those under 50 cm⁻¹ raised to that, which understates the entropy of what is loosely bound.", "°C": [200, 300, 400], "forward": {"rev-vdW-DF2_zero_point_change_to_the_top_eV": 0.02, "rev-vdW-DF2_prefactor_over_the_top_at_300_°C_per_s": "2.7e+12", "log10_rate_constant_per_s": {"rev-vdW-DF2": [8.5, 9.2, 9.7], "r²SCAN+rVV10": [8.2, 8.9, 9.5], "optB88-vdW": [9.3, 9.9, 10.3], "RPBE": [8.0, 8.8, 9.4], "range": [1.3, 1.1, 0.9], "range_without_RPBE": [1.1, 1.0, 0.8]}}, "backward": {"rev-vdW-DF2_zero_point_change_to_the_top_eV": -0.01, "rev-vdW-DF2_prefactor_over_the_top_at_300_°C_per_s": "2.5e+12", "log10_rate_constant_per_s": {"rev-vdW-DF2": [5.8, 6.9, 7.8], "r²SCAN+rVV10": [5.0, 6.3, 7.2], "optB88-vdW": [7.0, 7.9, 8.6], "RPBE": [4.8, 6.1, 7.0], "range": [2.2, 1.8, 1.6], "range_without_RPBE": [2.0, 1.6, 1.4]}}}, "in_rev-vdW-DF2": {"apart": {"RuCp(CO)2*": "Ru to 5 Ru; C to 1 Ru (×7)", "Ru(CO)2*": "Ru to 5 Ru; C to 1 Ru; C to 2 Ru", "(Cp)*": "C to 1 Ru (×4); C to 2 Ru"}, "along_the_path": {"before": {"eV_against_the_top_on_the_structures_mesh": -0.07, "parting_Ru1–C8_Å": 2.23, "bonded": "Ru to 5 Ru; C to 1 Ru (×6)"}, "top": {"eV_against_the_top_on_the_structures_mesh": 0.0, "parting_Ru1–C8_Å": 2.61, "bonded": "Ru to 5 Ru; C to 1 Ru (×6)"}, "after": {"eV_against_the_top_on_the_structures_mesh": -0.1, "parting_Ru1–C8_Å": 3.32, "bonded": "Ru to 5 Ru; C to 1 Ru (×6)"}}, "at_the_top": {"bonds_to_the_slab_Å": {"Ru1–Ru(s)": [2.56, 2.57, 2.63, 2.72, 2.83], "C2–Ru(s)": [2.3], "C4–Ru(s)": [2.18], "C6–Ru(s)": [2.29], "C10–Ru(s)": [2.21], "C12–Ru(s)": [2.06], "C14–Ru(s)": [2.02]}, "own_bonds_Å": {"C2–C4": 1.46, "C4–C6": 1.44, "C6–C8": 1.46, "C2–C10": 1.43, "C8–C10": 1.44, "Ru1–C12": 2.03, "C12–O13": 1.19, "Ru1–C14": 2.09, "C14–O15": 1.19}, "bader_charge_e": -0.83, "bader_charges_e": {"Ru1": 0.28, "C2": -0.11, "C4": -0.13, "C6": -0.11, "C8": -0.11, "C10": -0.12, "C12": 0.68, "O13": -1.11, "C14": 0.66, "O15": -1.1}, "work_function_eV": {"clean": 4.87, "with_it": 4.87}, "d_band_centre_of_the_bonded_atoms_when_clean_eV": -1.44, "largest_move_of_a_slab_atom_Å": 0.13, "wavenumbers_cm-1": "79i 44 71 80 93 127 152 156 180 200 210 283 285 329 344 364 380 392 444 552 568 680 712 747 761 770 828 867 934 940 1002 1013 1035 1206 1266 1294 1342 1360 1725 1739 2862 3084 3103 3119 3124", "structure_Å": "Ru1 0.00 0.00 0.82; C2 -3.65 -2.65 1.92; H3 -4.73 -2.79 2.06; C4 -2.68 -3.74 1.94; H5 -2.93 -4.76 2.23; C6 -1.37 -3.15 2.00; H7 -0.45 -3.65 2.31; C8 -1.53 -1.71 2.07; H9 -0.79 -1.06 2.57; C10 -2.95 -1.41 2.09; H11 -3.37 -0.48 2.45; C12 -1.53 1.31 1.10; O13 -1.93 1.93 2.03; C14 1.68 -0.94 1.63; O15 1.91 -1.68 2.54; Ru(s) 0.60 0.52 -1.61; Ru(s) -2.07 0.70 -0.80; Ru(s) -0.73 -1.73 -0.94; Ru(s) 1.25 2.41 0.02; Ru(s) 2.53 0.04 0.09; Ru(s) -3.29 -1.61 -0.09; Ru(s) -1.92 -3.89 -0.10"}}, "notes": ["Whatever has over nine atoms other than H is in a wider cell than the rest. Each energy is taken against its own cell's clean slab."], "doubts": ["Some of these results are doubtful; see the notes after them."], "notes_on_the_results": {"doubts": ["RuCp(CO)2* has a ring that lies on the slab, and holds its Ru by only one carbon, so it's well on the way to splitting."]}, "run_times": ["a search for a fragment's poses with the learned potential PET-MAD (115 atoms): 1,972 s on 16 vCPUs (Intel Xeon).", "a search for a step's saddles with the learned potential PET-MAD (115 atoms): 2,301 s on 16 vCPUs (Intel Xeon).", "rev-vdW-DF2 search for a saddle and its ends in our DFT code, with the learned potential PET-MAD choosing the steps, 2 runs (115 atoms): 1,043 to 3,712 s each on 16 vCPUs (AMD EPYC, Intel Xeon).", "rev-vdW-DF2 relaxation of a slab in our DFT code (100 atoms): 60 s on 16 vCPUs (AMD EPYC).", "rev-vdW-DF2 single point on a slab in our DFT code, with a search for lower electronic states, 3 runs (100 to 115 atoms): 44 to 1,564 s each on 16 vCPUs (AMD EPYC, Intel Xeon).", "r²SCAN+rVV10 single point on a slab in our DFT code, with a search for lower electronic states, 2 runs (100 to 115 atoms): 226 to 367 s each on 16 vCPUs (AMD EPYC, Intel Xeon).", "optB88-vdW single point on a slab in our DFT code, with a search for lower electronic states, 2 runs (100 to 115 atoms): 54 to 107 s each on 16 vCPUs (AMD EPYC).", "RPBE single point on a slab in our DFT code, with a search for lower electronic states, 2 runs (100 to 115 atoms): 59 to 80 s each on 16 vCPUs (AMD EPYC, Intel Xeon).", "searches for saddles and their ends with a learned potential, and not DFT (115 atoms): 42 s on one shared H100.", "rev-vdW-DF2 force constants of an adsorbate by finite differences in our DFT code, 3 runs (115 atoms): 1,085 to 3,492 s each on 16 vCPUs (AMD EPYC, Intel Xeon)."]}